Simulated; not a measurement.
{"formula": "BaSnF6", "space_group": "R-3", "property": "quasiparticle band gap", "method": {"name": "G₀W₀ from r²SCAN, without phonons or spin–orbit coupling, but for the values that name the coupling", "program": "dft", "known_error": "In our tests on 11 crystals to which it gave over 7 eV, G₀W₀ from r²SCAN missed the measured band gap by 0.45 eV on average and by up to 0.9, and was too wide in all five oxides and too narrow in three of four fluorides."}, "notes": ["For the gap with spin–orbit coupling, each band edge is moved as the coupling moves it in r²SCAN.", "Excitons absorb light below this gap: in our calculations on halides by 0.1 eV in a network with a narrow gap, as in PbI₂, and by 0.5 to 2.3 eV where the gap is wide or the complexes are separate, as in NaCl, LiF and Cs₂TiBr₆.", "The DFT code gives the quasiparticle levels, and our own scripts extrapolate them in plane waves and k-points and interpolate them onto a denser mesh of k-points.", "Coordinates of k are in the reciprocal axes of the conventional cell."], "caution": "Some of these results are doubtful; see the notes after them.", "structure": {"cell": {"a": 7.407, "c": 7.383}, "sites": [["Ba", "3a", 0, 0, 0], ["Sn", "3b", 0, 0, 0.5], ["F", "18f", 0.0669, 0.2346, 0.6657]], "relaxed_in": "r²SCAN", "starting_structure": "a calculated one from the Materials Project"}, "values": {"band_gap_eV": 10.06, "gap_type": "indirect, but nearly direct", "valence_top_at": "zone-boundary point k = (0.5, 0, 0.5)", "conduction_bottom_at": "Γ", "least_direct_gap_eV": 10.07, "least_direct_gap_at": "Γ", "numerical_error_eV": 0.12, "quasiparticle_weight_at_valence_top": 0.8, "quasiparticle_weight_at_conduction_bottom": 0.87, "gap_between_the_same_states_in_r²SCAN_eV": 6.39, "gap_between_the_same_states_with_bare_exchange_eV": 18.4, "band_gap_with_spin_orbit_eV": 10.06, "least_direct_gap_with_spin_orbit_eV": 10.07}, "ground_state": {"method": "r²SCAN", "program": "dft", "energy_above_hull_meV_per_atom": 0, "band_gap_eV": 6.38, "band_gap_with_spin_orbit_eV": 6.39, "magnetic_order": "none"}, "notes_on_the_results": {"notes": ["Other k-points, in another valley or along a flat band, lie so near an edge in energy that whether the gap is direct is too close to tell. Taken at face value, the valence band is 0.01 eV lower at Γ than at the zone-boundary point k = (0.5, 0, 0.5).", "In r²SCAN the valence-band top is at Γ, where G₀W₀'s band is too near its own top to tell which is higher.", "On 64 k-points, with the screening and the empty bands cut off at 100 eV, G₀W₀'s gap is an unconverged 9.61 eV. Extrapolating the mesh, from 32 and 64 points, changes that by −0.01 eV. Extrapolating the basis, by runs with harder PAW files and cutoffs of up to 260 eV on a coarser mesh, and by a remainder that is fitted to higher cutoffs in small cells, changes it by +0.46 eV. The numerical error is about ±0.12 eV, mostly from the basis.", "Leaving out phonons usually makes so wide a gap wider than the real one, but G₀W₀ itself can fall short here, and the two errors then partly cancel: against measured gaps with the phonons' narrowing removed, G₀W₀ from r²SCAN was 0.3 eV too narrow in MgO and 0.9 in LiF.", "Spin–orbit coupling changes r²SCAN's gap by under 0.02 eV."]}, "run_times": {"this_property": ["G₀W₀@r²SCAN quasiparticle energies with their ground state, 6 runs (8 atoms): from 10 s (2×2×2 k-mesh, 299 bands, 100 eV screening cutoff) to 50 s (2×2×2 k-mesh, 1,150 bands, 260 eV screening cutoff) on 4 vCPUs (AMD EPYC), summing to 2.4 min.", "r²SCAN single point with band energies, 2 runs (8 atoms, 81 k-points): 6 s (bands at 10 k-points) and 6 s (bands at 1 k-point) on 4 vCPUs (AMD EPYC).", "r²SCAN+SOC single point with band energies (8 atoms, 81 k-points, with a search for the band edges over many further k-points): 11 s on 16 vCPUs (AMD EPYC).", "Together these used 13 vCPU-minutes."]}}